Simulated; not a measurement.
{"formula": "Sc5SbSe4", "space_group": "Immm", "property": "Mössbauer parameters", "of": {"nucleus": "121Sb"}, "method": {"name": "r²SCAN", "program": "dft", "known_error": "In our tests its isomer shifts missed 16 measured ones by 0.5 mm/s on average, and its quadrupole couplings missed 83 measured ones of various elements, three of them Sb's, by 10% in the median."}, "notes": ["The parameters are for atoms at rest. Velocities are for the γ ray of 37.13 keV. The coupling is eQVzz, for the ground level's tabulated quadrupole moment Q of −543 mb (Stone, IAEA, INDC(NDS)-0833, 2021).", "The isomer shift is against InSb, from the density at the nucleus by a straight line that is fitted to the measured shifts of 16 sites. In our tests that line put InSb itself at +0.47 mm/s, and not at zero. How well it ranks similar crystals hasn't been tested.", "Spin–orbit coupling is left out, which can move the gradients at and beside Sb. In our tests it moved some heavy elements' by next to nothing, and Bi's in Bi₂Se₃ by over half."], "structure": {"cell": {"a": 3.924, "b": 5.564, "c": 19.598}, "sites": [["Sc", "2a", 0, 0, 0], ["Sc", "4i", 0, 0, 0.1993], ["Sc", "4i", 0, 0, 0.3931], ["Sb", "2d", 0.5, 0, 0.5], ["Se", "4j", 0.5, 0, 0.101], ["Se", "4j", 0.5, 0, 0.2967]], "relaxed_in": "r²SCAN", "starting_structure": "a calculated one from the Alexandria database"}, "values": {"sites": {"Sb": {"isomer_shift_mm_per_s": 1.61, "quadrupole_coupling_mm_per_s": 1.71, "Vzz_1e21_V_per_m2": -3.9, "asymmetry": 0.27, "Vzz_axis": "along b (towards a neighbouring Sc)"}}}, "ground_state": {"method": "r²SCAN", "program": "dft", "energy_above_hull_meV_per_atom": 44, "magnetic_order": "none"}, "notes_on_the_results": {"notes": ["By Löwdin's projections, Sb's valence shell holds 1.56 s and 4.13 p electrons, of which the p orbital along the axis of Vzz holds 1.39 electrons, and the two across it 1.37 each on average. These counts move charge from anions to cations, so they compare only between sites with like neighbours, and to about 0.03 electron. In our tests an imbalance of under 0.2 electron followed the gradient poorly. In a few test crystals an s electron was worth about −19 mm/s of shift, and a p electron +1."]}, "run_times": {"this_property": ["r²SCAN single point with electric field gradients, 2 runs (10 atoms): 15 s (960 k-points) and 24 s (1,875 k-points) on 16 vCPUs (AMD EPYC).", "r²SCAN single point (10 atoms, 400 k-points): 25 s on 4 vCPUs (AMD EPYC).", "Together these used 12 vCPU-minutes."]}}